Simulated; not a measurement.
{"formula": "C17H15ClO2", "space_group": "P2_1", "property": "spin–orbit splittings at the band edges", "method": {"name": "r²SCAN with spin–orbit coupling", "program": "dft", "known_error": "In our tests on 11 semiconductors with no atom heavier than tellurium, r²SCAN's split-off energies were typically 5% under the measured ones (in Carrier and Wei, arXiv:cond-mat/0403409), while its gaps are usually too narrow, and its spin splittings have had only one test against measurement (Sakano et al., arXiv:1205.3005)."}, "notes": ["The bands, and so the gap, were made self-consistent with spin–orbit coupling, with no atom moved.", "The remaining notes are on the crystal's structure and ground state.", "In a crystal of molecules, the gap in r²SCAN+rVV10 was typically 35 to 45% narrower than by G₀W₀ in our tests."], "structure": {"cell": {"a": 3.848, "b": 9.964, "c": 17.113, "beta": 91.04}, "sites": [["C", "2a", -0.0102, -0.0086, 0.1077], ["C", "2a", 0.0958, 0.5885, 0.8366], ["C", "2a", 0.1009, 0.5124, 0.9699], ["C", "2a", 0.0895, 0.3432, 0.345], ["C", "2a", 0.1845, 0.393, 0.418], ["C", "2a", 0.1691, 0.4172, 0.2792], ["C", "2a", 0.1923, 0.9677, 0.2673], ["C", "2a", 0.2875, 0.7019, 0.8596], ["C", "2a", 0.2873, 0.6265, -0.0055], ["C", "2a", 0.3056, 0.5811, 0.1387], ["C", "2a", 0.3193, 1, 0.3489], ["C", "2a", 0.3558, 0.5153, 0.4264], ["C", "2a", 0.3401, 0.5404, 0.2854], ["C", "2a", 0.3811, 0.7198, 0.9369], ["C", "2a", 0.3956, 0.6506, 0.0744], ["C", "2a", 0.4317, 0.588, 0.3599], ["C", "2a", 0.438, 0.6215, 0.216], ["H", "2a", 0.0435, 0.7481, 0.6606], ["H", "2a", 0.0242, 0.4378, 0.0124], ["H", "2a", 0.0243, 0.8792, 0.2654], ["H", "2a", 0.1285, 0.9013, 0.1248], ["H", "2a", 0.1037, 0.0177, 0.3881], ["H", "2a", 0.0977, 0.3759, 0.2228], ["H", "2a", 0.1244, 0.4981, 0.134], ["H", "2a", 0.3659, 0.7727, 0.8151], ["H", "2a", 0.4098, 0.9503, 0.2286], ["H", "2a", 0.4295, 0.5522, 0.4839], ["H", "2a", 0.4299, 0.2354, 0.9161], ["H", "2a", 0.4315, 0.1827, 0.6355], ["H", "2a", 0.4699, 0.9155, 0.3718], ["H", "2a", 0.4862, 0.0886, 0.3488], ["H", "2a", 0.4675, 0.3072, 0.0459], ["O", "2a", -0.0048, 0.0823, 0.2394], ["O", "2a", 0.371, 0.22, 0.7753], ["Cl", "2a", 0.0818, 0.2988, 0.4997]], "relaxed_in": "r²SCAN+rVV10", "starting_structure": "a measured one from the Crystallography Open Database"}, "values": {"r²SCAN_gap_without_the_coupling_eV": 2.09, "r²SCAN_gap_with_the_coupling_eV": 2.09, "valence_top_at": "Γ", "conduction_bottom_at": "Γ", "valence_spin_splitting_meV": 0, "valence_spin_splitting_coefficient_α_eV_Å": "under 0.05", "conduction_spin_splitting_meV": 0, "conduction_spin_splitting_coefficient_α_eV_Å": "under 0.05"}, "ground_state": {"method": "r²SCAN+rVV10", "program": "dft", "energy_above_hull_meV_per_atom": 201, "magnetic_order": "none"}, "notes_on_the_results": {"notes": ["Without the coupling, neither edge is a threefold level that lies clear of the other bands, so no split-off energy is given.", "Spins at the valence edge: the band's two branches lie within 1 meV of each other. Near Γ they have no splitting that is linear in k, or one with a coefficient under 0.05 eV Å.", "Spins at the conduction edge: the band's two branches lie within 1 meV of each other. Near Γ they have no splitting that is linear in k, or one with a coefficient under 0.05 eV Å."]}, "run_times": {"this_property": ["r²SCAN single point, 2 runs (70 atoms): 14 s (16 k-points) and 21 s (64 k-points) on 16 vCPUs.", "r²SCAN single point with band energies, 2 runs (70 atoms, 16 k-points): 11 s (bands at 10 k-points) and 44 s (bands at 54 k-points) on 16 vCPUs.", "r²SCAN+SOC single point with band energies (70 atoms, 16 k-points, with a search for the band edges over many further k-points): 2.0 min on 16 vCPUs (AMD EPYC).", "Together these used 55 vCPU-minutes."]}}